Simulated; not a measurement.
{"formula": "NdPaN2Se", "space_group": "I4mm", "property": "effective masses", "method": {"name": "r²SCAN without spin–orbit coupling or phonons, as the bare bands' conductivity masses, averaged over each edge's carriers at 300 K", "program": "Our DFT code and BoltzTraP2 26.3.1", "known_error": "We have no test on f bands, whose masses depend strongly on the functional."}, "notes": ["A carrier's mass is the harmonic mean over directions.", "The distance to the next band is the least at one k-point, among the states within 0.1 eV of the edge.", "Real 4f levels, which are left out, can lie within the gap, and then take the place of a band edge.", "Values are capped at 50 mₑ. A heavier mass is only rough, and the interpolation's noise can make it far too light.", "In reality an actinide's 5f bands are much changed by spin–orbit coupling and by correlation, which are left out, so the figures for any edge that is made of them are only a rough guide.", "Coordinates of k are in the reciprocal axes of the conventional cell.", "The remaining notes are on the crystal's structure and ground state.", "Few compounds of Pa have been made, so a missing competing phase is likelier than usual.", "Nd is calculated as trivalent, with its 4f electrons held in the core, so their moment and levels are left out. Its PAW file is pslibrary's, regenerated with an added f projector that was set by agreement with VASP.", "The gap in r²SCAN is typically 20 to 30% too narrow, by our tests.", "With spin–orbit coupling a gap in r²SCAN is usually too narrow, so it needn't be nearer the real one than the gap without.", "The ground state's values with spin–orbit coupling are our DFT code's without it, plus the changes that VASP finds in r²SCAN, since our DFT code can't add it with our PAW files that hold 4f electrons in the core."], "caution": "The crystal's structure or ground state is in some doubt; see the notes after the results.", "structure": {"cell": {"a": 3.932, "c": 12.424}, "sites": [["Nd", "2a", 0, 0, 0], ["Pa", "2a", 0, 0, 0.3147], ["N", "4b", 0, 0.5, 0.3905], ["Se", "2a", 0, 0, 0.6526]], "relaxed_in": "r²SCAN", "starting_structure": "a calculated one from the Alexandria database"}, "values": {"electron_mass_mₑ": 1.7, "electron_masses_by_direction_mₑ": {"in the ab plane": 3.1, "along c": 0.88}, "electron_density_of_states_mass_mₑ": 2.0, "effective_density_of_conduction_states_at_300_K_per_cm3": 7e+19, "conduction_bottom_at": "Γ", "distance_to_the_next_conduction_band_eV": 0.14, "hole_mass_mₑ": 0.81, "hole_masses_by_direction_mₑ": {"in the ab plane": 0.54, "along c": "over 50"}, "hole_density_of_states_mass_mₑ": 2.4, "effective_density_of_valence_states_at_300_K_per_cm3": 9.3e+19, "valence_top_at": "zone-boundary point k = (0.5, 0.5, 0.5)", "distance_to_the_next_valence_band_eV": 1.07}, "ground_state": {"method": "r²SCAN", "program": "our DFT code", "energy_above_hull_meV_per_atom": 45, "magnetic_order_without_4f_moments": "none"}, "notes_on_the_results": {"notes": ["Holes, whose edge lies at the zone-boundary point k = (0.5, 0.5, 0.5): 0.54 mₑ in the ab plane and 830 along c, with a harmonic mean of 0.81. Their density-of-states mass, with all bands and valleys, is 2.39 mₑ. At the edge's own wavevector, the next band lies 1.30 eV lower. Among the states within 0.1 eV of the edge, that vertical distance falls to about 1.07 eV.", "The remaining notes are on the crystal's structure and ground state.", "The crystal lies 45 meV per atom above another structure of this formula, one from our own calculations in space group P2/m.", "The ground state's band edges weren't searched for again with spin–orbit coupling, so its gap with that may be too wide."]}, "run_times": {"this_property": ["Our DFT code, r²SCAN single point with band energies, 5 runs (5 atoms, 100 k-points): from 8 s (bands at 60 k-points) to 28 s (bands at 246 k-points) on 4 vCPUs (Intel Xeon), summing to 90 s.", "BoltzTraP2, band interpolation and Boltzmann transport (5 atoms, 5 bands, 479 irreducible k-points): 12 s on 4 vCPUs (AMD EPYC).", "Together these used 6.8 vCPU-minutes."]}}